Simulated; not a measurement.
{"material": "P-1 HfZrO₄(001) on Im-3m Mo(100)", "what": "A dielectric film's permittivity, and the inverse capacitance of its ideal interface, calculated in r²SCAN+rVV10", "check_against_measurements": "The interface capacitance from this method failed its check against measurements, so it is only an ideal, abrupt interface's and shouldn't be taken for a real device's. On six measured capacitors it did worse than guessing, being about 60 m²/F too low for two of amorphous Al₂O₃, for which sapphire stood in, and from 7 too low to 9 too high for the others. The permittivities were far better than guessing, but also missed the bars that were set beforehand: the static one through a few crystals with soft modes, and the electronic one narrowly.", "cell": {"method": "Both lattices are from r²SCAN+rVV10 in VASP, and the electrode is strained to fit the film. This is the pair's smallest fit, whose faces needn't be those that would grow. The learned potential PET-MAD, with D3's dispersion, relaxed 32 placings and chose the endings and how the two lie. r²SCAN+rVV10 in our DFT code then relaxed the stack to 0.01 eV/Å, within any symmetry that it nearly had, and with the electrode's last 3 Å held where that potential left it. The DFT runs have no spin. It wasn't searched for unstable modes, and nothing tests whether the two would react.", "film": {"bulk_lattice_lengths_A": [5.118, 5.194, 5.295], "atoms": 120, "thickness_between_outer_atoms_A": 25.8, "plane_at_the_interface_before_relaxing": "2 O"}, "electrode": {"bulk_lattice_lengths_A": [3.149, 3.149, 3.149], "atoms": 35, "thickness_between_outer_atoms_A": 9.0, "plane_at_the_interface_before_relaxing": "5 Mo", "strain_in_the_plane": "+4.3% and +2.8%"}, "shortest_distance_across": "1.96 Å, from the electrode's Mo to the film's O"}, "warnings": ["The film is one ordered cell that stands in for an alloy, and its face is named on that cell's axes."], "definitions": "The permittivity is along the film's normal. For a film of thickness t, 1/C per area is t/(ε ε₀) plus this one interface's inverse capacitance, and a capacitor's other interface adds its own. t counts from where the film would begin if all its atoms had the density of its middle, and each Å by which that plane is moved into the film adds 11.29/ε m²/F. A negative value only means that the film acts thinner than t. The added oxide thickness is the same quantity in Å of SiO₂. The electrode's imperfect screening is included. A small part of that, the Fermi level's rise within its bands, was worked out from its levels outside the program. Here t counts from 1.26 Å above the electrode's highest atom. Our DFT code's own output counts t from the input's dielectric_boundary, midway between the two sides, and lacks that small part, so it prints another value.", "with_relaxed_ions": {"method": "r²SCAN+rVV10, on 4×4 k-points with 0.15 eV of Gaussian smearing. A charged sheet over the film draws in 3×10¹² electrons per cm², and the values come from a straight line through the potential's change in the film. The ions relax in its field, at 0 K, with the film free along its normal and in shear but clamped in its plane. Constant forces cancel those that the first relaxation left.", "program": "Our DFT code (PAW, 500 eV)", "known_error": "The permittivity was a median of 4% from measurements at room temperature, on 39 crystals, but four of the five measured above 30 came out 18 to 110% too high. The inverse capacitance failed its check, and in trials on about 40 stacks a thicker film, a tighter relaxation or an electrode's finer k-mesh moved it by up to 0.8 m²/F, but for one that then fell into another structure.", "errors_from_the_lines_bend_and_any_leak_alone": {"permittivity": 0.09, "inverse_capacitance_m2_per_F": 0.06}, "static_permittivity": 15.4, "inverse_interface_capacitance_m2_per_F": -0.8, "added_oxide_thickness_A": -0.3}, "with_frozen_ions": {"method": "r²SCAN+rVV10, on 4×4 k-points with 0.15 eV of Gaussian smearing. A charged sheet over the film draws in 3×10¹² electrons per cm², and the values come from a straight line through the potential's change in the film. The ions are frozen.", "program": "Our DFT code (PAW, 500 eV)", "known_error": "The permittivity was 5% too high on average, against 36 measured crystals. This inverse capacitance wasn't compared with measurements. A k-mesh twice as fine moved it by up to 0.3 m²/F on ten electrodes. VASP repeated it within 0.5 on five of the six stacks that had a value in both codes.", "errors_from_the_lines_bend_and_any_leak_alone": {"permittivity": 0.005, "inverse_capacitance_m2_per_F": 0.04}, "electronic_permittivity": 4.52, "inverse_interface_capacitance_m2_per_F": -1.8, "added_oxide_thickness_A": -0.6}, "bulk_crystal": {"method": "The dielectric response of the film's bulk crystal in r²SCAN+rVV10, along the film's normal, at 0 K and in a fixed cell", "program": "our DFT code", "known_error": "Against measurements, the electronic value was 5% too high on average (41 crystals). The static one was a median of 5% off (43), but up to 60% too high where a mode is soft, and over three times too high in rutile.", "pressure_at_this_lattice_GPa": -0.1, "static_permittivity": 15.5, "electronic_permittivity": 4.53}, "structure": {"about": "As relaxed above. The first 120 atoms are the film's.", "cell_in_the_plane_A": [[-5.106, 5.194], [-5.131, -5.194]], "symbols": "O O Hf Zr O O O O Zr Hf O O O O Hf Zr O O O O Zr Hf O O O O Hf Zr O O O O Zr Hf O O O O Hf Zr O O O O Zr Hf O O O O Hf Zr O O O O Zr Hf O O O O Hf Zr O O O O Zr Hf O O O O Hf Zr O O O O Zr Hf O O O O Hf Zr O O O O Zr Hf O O O O Hf Zr O O O O Zr Hf O O O O Hf Zr O O O O Zr Hf O O Mo Mo Mo Mo Mo Mo Mo Mo Mo Mo Mo Mo Mo Mo Mo Mo Mo Mo Mo Mo Mo Mo Mo Mo Mo Mo Mo Mo Mo Mo Mo Mo Mo Mo Mo", "positions_A": "-6.19 -1.08 42.19; -3.83 1.60 41.86; -7.41 -2.33 41.26; -5.03 0.21 41.07; -8.66 -1.04 40.52; -1.50 1.31 40.13; -6.28 -1.37 39.61; -4.29 0.98 39.11; -7.75 -0.19 38.70; -5.49 -2.80 38.32; -3.84 3.57 37.92; -1.94 1.32 37.38; -6.62 -1.23 37.03; -4.71 1.70 36.43; -3.02 2.84 36.08; -0.80 0.24 35.67; -9.35 -0.90 35.34; -2.38 1.36 34.71; -7.02 -1.33 34.43; -5.19 -4.28 33.77; -8.59 -0.21 33.46; -6.37 -2.79 33.04; -4.65 3.50 32.73; -2.81 1.29 32.06; -7.45 -1.26 31.82; -5.61 -3.46 31.14; -3.88 2.83 30.84; -1.67 0.23 30.42; -5.06 4.32 30.12; -3.25 1.36 29.44; -7.87 -1.34 29.20; -0.92 0.90 28.53; -9.45 -0.21 28.22; -7.24 -2.81 27.80; -5.53 -1.70 27.49; -3.67 1.28 26.81; -8.31 -1.27 26.58; -6.46 -3.50 25.92; -4.75 2.81 25.60; -2.54 0.23 25.18; -5.95 -0.91 24.85; -4.11 1.34 24.19; -8.75 -1.35 23.95; -1.76 0.94 23.32; -5.21 -0.22 22.95; -2.99 2.35 22.54; -6.43 -1.69 22.21; -4.56 1.28 21.57; -4.06 3.91 21.33; -2.18 1.57 20.70; -5.63 -2.43 20.37; -3.42 0.19 19.85; -6.86 -1.05 19.55; -4.96 1.33 18.99; -4.44 3.92 18.70; -2.63 0.90 17.94; -6.21 -0.45 17.63; -4.10 2.34 17.31; -7.51 -1.83 16.91; -4.69 -3.49 16.84; -6.17 4.12 42.19; -3.84 -3.59 41.86; -7.40 2.86 41.26; -5.04 -4.99 41.07; -3.54 -1.04 40.52; -6.61 1.31 40.13; -6.27 3.82 39.61; -4.30 -4.22 39.11; -2.63 -0.19 38.70; -5.47 2.40 38.32; -3.85 -1.63 37.92; -7.05 1.32 37.38; -1.50 -1.23 37.03; -4.72 -3.49 36.43; -3.03 -2.35 36.08; -5.92 0.24 35.67; -4.23 -0.90 35.33; -7.50 1.36 34.71; -1.90 -1.33 34.43; -5.18 0.92 33.77; -3.47 -0.21 33.46; -6.36 2.40 33.04; -4.66 -1.70 32.73; -7.92 1.29 32.07; -2.33 -1.26 31.82; -5.59 1.73 31.15; -3.89 -2.37 30.85; -6.79 0.23 30.42; -5.07 -0.88 30.12; -8.36 1.36 29.44; -2.76 -1.33 29.20; -6.04 0.90 28.52; -4.33 -0.21 28.22; -7.22 2.39 27.80; -5.52 3.50 27.48; -8.78 1.28 26.83; -3.20 -1.27 26.57; -6.44 1.70 25.93; -4.76 -2.38 25.60; -7.64 0.23 25.19; -5.96 4.25 24.83; -4.10 -3.85 24.24; -3.63 -1.33 23.93; -6.86 0.96 23.32; -5.18 4.99 22.98; -2.95 -2.80 22.56; -6.46 3.64 22.08; -4.49 -3.90 21.68; -4.08 -1.28 21.27; -7.26 1.65 20.72; -5.64 2.84 20.29; -8.49 0.20 19.98; -1.94 -1.24 19.19; -5.04 -4.02 19.24; -4.49 -1.38 18.57; -7.58 1.02 18.11; -0.76 0.13 17.64; -3.03 -2.37 17.43; -6.08 3.27 16.89; -4.99 0.66 16.40; -4.59 -3.13 6.00; -2.55 -2.10 7.27; -4.60 -3.14 8.89; -2.55 -2.09 10.40; -4.60 -3.15 11.89; -2.61 -2.16 13.50; -4.66 -3.25 14.90; -3.56 -0.02 6.00; -1.51 1.02 7.27; -3.56 -0.02 8.89; -1.51 1.01 10.40; -3.55 -0.02 11.95; -1.51 1.03 13.51; -3.51 -0.01 14.95; -6.63 1.02 6.00; -4.58 2.06 7.27; -6.63 1.02 8.89; -4.57 2.06 10.38; -6.62 1.02 11.92; -4.52 2.13 13.47; -6.36 0.96 14.82; -5.60 4.14 6.00; -8.68 -0.02 7.27; -5.60 4.14 8.89; -8.68 -0.02 10.39; -5.60 4.13 11.94; -8.68 -0.01 13.49; -5.91 3.99 14.92; -7.66 -2.10 6.00; -5.61 -1.06 7.27; -7.66 -2.10 8.89; -5.61 -1.05 10.39; -7.65 -2.09 11.90; -5.60 -1.09 13.46; -7.63 -1.91 14.88"}, "run_times": ["structure search with the learned potential PET-MAD and D3 (155 atoms): 355 s on 16 vCPUs (AMD EPYC).", "r²SCAN+rVV10 relaxation of the stack in our DFT code (155 atoms): 845 s on 32 vCPUs (AMD EPYC).", "r²SCAN+rVV10 gating of the stack with frozen ions in our DFT code (155 atoms): 918 s on 32 vCPUs (AMD EPYC).", "r²SCAN+rVV10 gating of the stack with relaxed ions in our DFT code (155 atoms): 2,945 s on 60 vCPUs (Intel Xeon).", "r²SCAN+rVV10 dielectric response of the bulk crystal in our DFT code (12 atoms): 99 s on 16 vCPUs (AMD EPYC)."]}